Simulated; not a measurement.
{"formula": "SrCuNi2F8", "space_group": "Cmmm", "property": "relaxed structure and formation energy", "method": {"name": "r²SCAN+U (U = 3 eV on Cu and 2.4 eV on Ni)", "program": "dft", "known_error": "On oxides, oxysalts and halides of mono- and divalent Cu in our tests, each left out of the fit of its elements' energies, it missed measured formation enthalpies by 0.02 eV per atom on average. Its competing phases and elements may have used any of our builds. Put on one zero, their energies agreed within 0.13 meV per atom in nine of ten, but about one magnetic run in fifty ended in another state."}, "notes": ["A learned potential took the relaxation's first steps, and DFT finished it. No distortion of lower symmetry was looked for, except any that an order of spins or orbitals brings, so the crystal may be unstable against one.", "The hull is built from a list of measured and predicted phases of these elements, in the same method. Most of those were relaxed by a learned potential and then loosely by DFT, which in a few left the potential's cell as it was.", "The energies of the metals with a U, and of O₂, F₂ and Cl₂, each have a shift that is fitted to measured formation enthalpies.", "In our tests on fluorides of Cr and Co, the method favoured the metal's higher valence by about 0.2 eV per metal atom, which bears on the energy above the hull.", "A label such as F1 counts that element's sites, in the structure's order.", "The formation energy is relative to fcc Sr (ferromagnetic in r²SCAN, unlike the real metal; the moments lower that metal by about 8 meV per Sr atom), Cu's fitted energy, Ni's fitted energy and F₂'s fitted energy.", "Our list of phases has no other structure of this formula, so none was compared.", "Its gap is called direct or indirect in the zone of the magnetic cell, which is twice as large as the crystal's primitive cell and folds its bands.", "In our tests on five chlorides and bromides, the gap in r²SCAN with a U was up to 1.5 eV too narrow. We have tested no fluoride, whose gap may be several eV too narrow.", "r²SCAN+U can choose the wrong magnetic order, or give one to a crystal that really has none.", "Where Cu is beyond divalent, the gap and the moments can be false: r²SCAN with a U gave both to LaCuO₃, whose films are paramagnetic metals (Wang et al., arXiv:2504.07369, 2025)."], "caution": "Some of these results are doubtful; see the notes after them.", "values": {"formation_energy_eV_per_atom": -2.601, "energy_above_hull_meV_per_atom": 94, "band_gap_eV": 2.86, "gap_is_direct": true, "least_direct_gap_eV": 2.86, "density_g_per_cm3": 4.43, "volume_Å3_per_atom": 13.13, "magnetic_order": "antiferromagnetic", "kind_of_order_is_decided_in_this_method": true, "net_moment_μB_per_formula_unit": 0.0, "dimensions_of_bonding": 3, "is_polar": false, "nearest_neighbours_Å": {"Cu–F": 1.94, "Ni–F": 2.0, "Sr–F": 2.34}, "neighbours": {"Sr": "6 F (4 at 2.34 and 2 at 2.39 Å) [SrF₆ octahedron, angles 72 to 108°]", "Cu": "6 F (4 at 1.94 and 2 at 2.27 Å) [CuF₆ octahedron, uneven bonds]", "Ni": "6 F (2 at 2.00, 2 at 2.01 and 2 at 2.11 Å) [NiF₆ octahedron, angles 70 to 104°]", "F1": "2 Ni at 2.11 Å (110° apart) and 1 Sr at 2.39 Å", "F2": "2 Ni at 2.01 Å (98° apart) and 1 Cu at 2.27 Å", "F3": "1 Cu at 1.94 Å, 1 Ni at 2.00 Å (Cu–F–Ni 140°) and 1 Sr at 2.34 Å"}, "shortest_distances_of_other_pairs_Å": {"Ni–Ni": 3.03, "Sr–Cu": 3.25, "Cu–Ni": 3.7, "Sr–Ni": 3.79}, "lowest_mixture_of_other_formulas": [{"formula": "NiF2", "space_group": "P4_2/mnm", "share_of_atoms": 0.5, "formation_energy_eV_per_atom": -2.309, "structure_is_from": "the Materials Project"}, {"formula": "SrCuF4", "space_group": "I4/mcm", "share_of_atoms": 0.5, "formation_energy_eV_per_atom": -3.081, "structure_is_from": "the Materials Project"}], "energy_above_that_mixture_meV_per_atom": 94}, "structure": {"cell": {"a": 6.753, "b": 7.184, "c": 6.496}, "sites": [["Sr", "2a", 0, 0, 0], ["Cu", "2d", 0, 0, 0.5], ["Ni", "4l", 0, 0.5, 0.2666], ["F", "4i", 0, 0.3326, 0], ["F", "4j", 0, 0.316, 0.5], ["F", "8o", 0.2047, 0, 0.2907]], "relaxed_in": "r²SCAN+U (U = 3 eV on Cu and 2.4 eV on Ni)", "before_relaxation": {"source": "a calculated one from the Alexandria database", "space_group": "Cmmm", "cell": {"a": 6.84, "b": 7.296, "c": 6.558}, "sites": [["Sr", "2a", 0, 0, 0], ["Cu", "2d", 0, 0, 0.5], ["Ni", "4l", 0, 0.5, 0.2673], ["F", "4i", 0, 0.3321, 0], ["F", "4j", 0, 0.3184, 0.5], ["F", "8o", 0.203, 0, 0.289]]}}, "notes_on_the_results": {"notes": ["Through its 6 F, Sr shares edges with 2 Cu, and corners with 8 Ni. Through its 6 F, Cu shares edges with 2 Sr, and corners with 8 Ni. Through its 6 F, Ni shares edges with 2 Ni, and corners with 4 Sr and 4 Cu.", "Occupations of the d shells' natural orbitals, out of 1 for each spin, with U = 3 eV on Cu and 2.4 eV on Ni: Cu, majority 1.00 × 2, 0.99 × 3 and minority 1.00 × 3, 0.99, 0.20; Ni, majority 1.00 × 4, 0.99 and minority 1.00 × 3, 0.10 × 2.", "The electrons with a U may settle in several states, and this is the lowest that a search found in this cell."]}, "run_times": {"relaxation_and_ground_state": ["The learned potential PET-OMat, first guess at the structure, which DFT may not use (12 atoms): 7 s on 4 vCPUs (Intel Xeon).", "r²SCAN+U single point, 20 runs: from 10 s (12 atoms, 72 k-points, light settings) to 30 s (24 atoms, 32 k-points, spin-polarised, light settings) on 4 vCPUs (AMD EPYC), summing to 6.4 min.", "r²SCAN+U single point, 3 runs (24 atoms, spin-polarised): from 13 s (32 k-points, light settings) to 24 s (128 k-points) on 16 vCPUs (AMD EPYC), summing to 51 s.", "r²SCAN+U search for the lowest filling of the orbitals, 2 runs (spin-polarised, light settings): 25 s (24 atoms, 12 k-points) and 42 s (12 atoms, 3×3×3 k-mesh) on 4 vCPUs (AMD EPYC).", "r²SCAN+U relaxation, 2 runs (spin-polarised, 5 steps): 10 s (12 atoms, 72 k-points) and 18 s (24 atoms, 32 k-points) on 16 vCPUs (AMD EPYC).", "r²SCAN+U single point with band energies, 2 runs (24 atoms, 128 k-points, spin-polarised): 32 s (bands at 58 k-points) and 32 s (bands at 28 k-points) on 16 vCPUs (AMD EPYC).", "Together these used 69 vCPU-minutes."]}}